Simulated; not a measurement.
{"formula": "BaCo4Sn6", "space_group": "I-42m", "property": "Mössbauer parameters", "of": {"nucleus": "119Sn"}, "method": {"name": "r²SCAN", "program": "dft", "known_error": "In our tests its isomer shifts missed 27 measured ones by 0.12 mm/s on average, and its splittings were typically a quarter off, and too large for tin(II)."}, "notes": ["The parameters are for atoms at rest. Velocities are for the γ ray of 23.87 keV. The splitting has the sign of eQVzz, for the excited level's tabulated quadrupole moment Q of −132 mb (Stone, IAEA, INDC(NDS)-0833, 2021). A site's number counts its element's sites in the structure's order.", "The hyperfine field rests on the calculated magnetic order, leaves out its orbital and dipolar parts, and isn't given as a value. At Sb in Pd₂MnSb it was 15% too large (Phys. Rev. C 13, OSTI 7362589).", "The isomer shift is against CaSnO₃ or SnO₂, from the density at the nucleus by a straight line that is fitted to the measured shifts of 27 sites. How well it ranks similar crystals hasn't been tested.", "Spin–orbit coupling is left out, which can move the gradients at and beside Sn. In our tests it moved some heavy elements' by next to nothing, and Bi's in Bi₂Se₃ by over half.", "The gradients are those of the magnetic state, whose order, uneven filling of the orbitals or slight distortion can give a site a gradient or an asymmetry that the structure's symmetry forbids.", "The remaining notes are on the crystal's structure and ground state.", "r²SCAN puts the magnetic metals Cr, Fe and Co too low in energy beside many of their compounds, so one that has been made can seem unstable, most of all where that element is among its competing phases. r²SCAN puts grey tin, the reference for Sn, about 0.1 eV per atom too far below white tin, the metal (against the real difference in Mehl et al., arXiv:2010.07168). So a metal's formation energy can be about 0.1 eV too high for each Sn atom, as our fit to measured intermetallics also finds, with a wide scatter. That changes its energy above the hull only where elemental Sn is a competing phase.", "r²SCAN can give a metal moments that are too large, or that the real one lacks, and can choose the wrong order."], "values": {"sites": {"Sn1": {"isomer_shift_mm_per_s": 1.91, "quadrupole_splitting_mm_per_s": -1.37, "Vzz_1e21_V_per_m2": 16.6, "asymmetry": 0.02, "Vzz_axis": "along c", "contact_hyperfine_field_T": null}, "Sn2": {"isomer_shift_mm_per_s": 2.01, "quadrupole_splitting_mm_per_s": 2.01, "Vzz_1e21_V_per_m2": -23.8, "asymmetry": 0.31, "Vzz_axis": "towards a neighbouring Co", "contact_hyperfine_field_T": null}}, "mean_isomer_shift_mm_per_s": 1.97}, "structure": {"cell": {"a": 6.846, "c": 9.353}, "sites": [["Ba", "2a", 0, 0, 0], ["Co", "8i", 0.1554, 0.1554, 0.4149], ["Sn", "4c", 0, 0.5, 0], ["Sn", "8i", 0.1885, 0.1885, 0.6986]], "relaxed_in": "r²SCAN", "starting_structure": "a calculated one from the Open Quantum Materials Database"}, "ground_state": {"method": "r²SCAN", "program": "dft", "energy_above_hull_meV_per_atom": 142, "magnetic_order": "ferromagnetic"}, "notes_on_the_results": {"notes": ["At Sn1 the calculation gives a contact hyperfine field of −2.4 T, counted as positive along the crystal's net spin moment.", "At Sn2 the calculation gives a contact hyperfine field of −1.6 T, counted as positive along the crystal's net spin moment.", "By Löwdin's projections, Sn1's valence shell holds 1.40 s and 2.71 p electrons, of which the p orbital along the axis of Vzz holds 0.78 electrons, and the two across it 0.96 each on average; Sn2's valence shell holds 1.45 s and 2.68 p electrons, of which the p orbital along the axis of Vzz holds 1.07 electrons, and the two across it 0.80 each on average. These counts move charge from anions to cations, so they compare only between sites with like neighbours, and to about 0.03 electron. In our tests such counts followed large changes of a gradient, but not always those of about 10%. In a few test crystals an s electron was worth about +3.6 mm/s of shift, and a p electron −0.4."]}, "run_times": {"this_property": ["r²SCAN single point with electric field gradients, 2 runs (11 atoms, spin-polarised): 46 s (432 k-points) and 87 s (10×10×10 k-mesh) on 16 vCPUs (Intel Xeon).", "r²SCAN single point (11 atoms, 8×8×8 k-mesh, spin-polarised): 50 s on 16 vCPUs (AMD EPYC).", "Together these used 49 vCPU-minutes."]}}